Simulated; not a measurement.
{"material": "amorphous Ba₂Ga₂O₅ on 4H-SiC", "family": "amorphous insulators on GaN and silicon carbide", "design": {"channel": "4H-SiC", "host": "Ba", "guest": "Ga", "share": 0.5, "nitrogen": 0}, "what": "one cell of amorphous Ba₂Ga₂O₅", "formula": "Ba24Ga24O60", "method": "Quenched from the melt with the learned potential PET-MAD, which also gave the vibrations, and relaxed with its cell in r²SCAN (our DFT code). The gap with vibrations is from one snapshot, so its difference from the gap at rest is noisy. A gap is at Γ. It passes over one filled level for every 20 anions, and up to as many empty ones that are spread over fewer than ten atoms. The optical permittivity is from r²SCAN in VASP.", "check_against_measurements": {"summary": "Barriers for holes were compared with 18 photoemission values from three groups, mostly of simple oxides on GaN. A change of insulator within one group's values was 0.63 eV off, against 1.03 eV for predicting no change, but among the metal oxides alone it was hardly better than predicting no change. Barriers for electrons failed the same check (1.6 eV off, no better than no change), and oxynitrides, the interface's own dipole and the other properties are unchecked.", "properties": {"barrier for holes": {"bar": "missed, with an error in a change of 0.63 eV, where 0.5 was allowed and predicting no change gives 1.03", "least_change_taken_as_resolved": "0.65 eV"}}, "failed": {"barrier for electrons": "an error in a change of 1.63 eV, against a bar of 0.50 and 1.60 for predicting no change"}}, "known_limit": "Against 12 measured cases on GaN and SiC, ten of this method's conduction edges were within about 0.8 eV, as often high as low. MgO's was about 3 eV too low, and that of an oxide of Al and Ti 1.5 eV too high. So a change in the barrier for electrons between insulators was no better than predicting none.", "caveats": ["By our own rule, a cell is partly crystallised if its cations' strongest Bragg peak is over half a perfect crystal's. Glassy ones have 0.15 to 0.4 of it, and some lie between.", "The hybrid's gaps of these glasses can miss those of real films by about 2 eV either way. Silica's is 9.9 eV against a measured 8.9 (Afanas'ev and Stesmans, 2000), and MgO's barriers on GaN are 2.3 eV for holes and 0.1 for electrons, against a measured 1.2 and 2.8 (Supardan and colleagues, 2019)."], "quench_ps": 13.8, "partly_crystallised": false, "density_g_cm3": 5.07, "optical_permittivity_zz": 3.259, "gap_ev": {"r2scan": 3.103, "hse06": 4.109, "dielectric_dependent_pbe0": 5.357, "dielectric_dependent_pbe0_with_vibrations": 5.078}, "cations": {"Ba": {"anions_around": 6.125, "median_bond_angstrom": 2.765}, "Ga": {"anions_around": 4.0, "median_bond_angstrom": 1.854}}, "largest_force_left_ev_angstrom": 0.034, "structure_from_learned_potential": {"lattice_angstrom": [[12.492, 0.0, 0.0], [0.0, 12.492, 0.0], [0.0, 0.0, 12.492]], "sites_fractional": [["Ga", 0.3407, 0.5642, 0.9226], ["O", 0.9305, 0.0224, 0.8408], ["O", 0.4995, 0.2529, 0.8922], ["Ga", 0.8127, 0.2475, 0.0782], ["Ba", 0.2505, 0.1033, 0.4822], ["Ga", 0.365, 0.5357, 0.1833], ["O", 0.0755, 0.6495, 0.2188], ["Ba", 0.6477, 0.113, 0.8726], ["Ba", 0.8661, 0.4357, 0.7429], ["O", 0.0245, 0.8881, 0.0777], ["Ba", 0.9406, 0.2527, 0.4132], ["O", 0.2216, 0.6579, 0.9217], ["Ga", 0.8587, 0.4886, 0.0248], ["Ba", 0.3986, 0.2103, 0.717], ["Ba", 0.0027, 0.5577, 0.4824], ["Ba", 0.9865, 0.6968, 0.9285], ["Ga", 0.9229, 0.1711, 0.8554], ["Ga", 0.7999, 0.4198, 0.254], ["Ba", 0.6177, 0.271, 0.4652], ["O", 0.6025, 0.1666, 0.6553], ["O", 0.2996, 0.4455, 0.8507], ["O", 0.4144, 0.2244, 0.5089], ["O", 0.5595, 0.6861, 0.2205], ["Ga", 0.2333, 0.7574, 0.8113], ["O", 0.4148, 0.8813, 0.1855], ["O", 0.6946, 0.1598, 0.0711], ["Ba", 0.761, 0.7379, 0.3122], ["O", 0.7532, 0.9965, 0.6862], ["O", 0.7281, 0.9001, 0.9092], ["O", 0.5048, 0.8489, 0.7587], ["O", 0.6617, 0.445, 0.2132], ["O", 0.0437, 0.2402, 0.7999], ["O", 0.8072, 0.2204, 0.7773], ["O", 0.2309, 0.4852, 0.2202], ["Ga", 0.3159, 0.3327, 0.5187], ["O", 0.2473, 0.0255, 0.1347], ["Ga", 0.8234, 0.9285, 0.7988], ["O", 0.3071, 0.7059, 0.6923], ["O", 0.9253, 0.1814, 0.0045], ["Ba", 0.2099, 0.8171, 0.0785], ["O", 0.4508, 0.4799, 0.2854], ["Ga", 0.4009, 0.1564, 0.9529], ["O", 0.4308, 0.8105, 0.4115], ["Ga", 0.3977, 0.947, 0.7966], ["Ba", 0.0544, 0.0382, 0.2088], ["Ga", 0.3009, 0.1592, 0.1778], ["O", 0.8488, 0.2873, 0.2156], ["Ga", 0.7352, 0.5169, 0.4912], ["O", 0.4586, 0.6402, 0.8656], ["Ba", 0.1421, 0.0274, 0.8049], ["O", 0.8189, 0.6364, 0.5053], ["O", 0.4055, 0.5189, 0.048], ["Ba", 0.7129, 0.7564, 0.6237], ["O", 0.3237, 0.6754, 0.2311], ["O", 0.636, 0.0838, 0.3752], ["Ga", 0.7493, 0.1482, 0.6574], ["O", 0.8781, 0.8018, 0.7454], ["O", 0.894, 0.0351, 0.3411], ["O", 0.7747, 0.3713, 0.0055], ["O", 0.805, 0.1775, 0.53], ["O", 0.7205, 0.9198, 0.22], ["O", 0.0122, 0.603, 0.7084], ["Ba", 0.559, 0.057, 0.1927], ["O", 0.3391, 0.0081, 0.6765], ["O", 0.4141, 0.1995, 0.0945], ["O", 0.383, 0.4418, 0.5892], ["Ga", 0.7518, 0.9937, 0.3479], ["O", 0.696, 0.4452, 0.6121], ["Ba", 0.4266, 0.602, 0.4756], ["Ba", 0.5542, 0.9837, 0.5341], ["Ba", 0.5338, 0.4608, 0.7348], ["Ga", 0.3138, 0.9642, 0.2589], ["O", 0.1856, 0.2502, 0.1843], ["O", 0.2237, 0.2866, 0.6356], ["Ba", 0.9216, 0.9759, 0.5395], ["Ga", 0.1959, 0.6174, 0.2941], ["O", 0.0121, 0.4805, 0.0386], ["Ba", 0.197, 0.4978, 0.6883], ["O", 0.2163, 0.3126, 0.4114], ["Ba", 0.553, 0.8074, 0.9689], ["O", 0.0662, 0.1218, 0.5852], ["O", 0.0266, 0.7898, 0.5456], ["O", 0.5389, 0.6431, 0.6449], ["Ba", 0.5565, 0.3579, 0.0587], ["Ga", 0.1751, 0.3614, 0.282], ["O", 0.2987, 0.8713, 0.8784], ["Ba", 0.2246, 0.8119, 0.5119], ["O", 0.1033, 0.8125, 0.7746], ["O", 0.2687, 0.1642, 0.8958], ["Ga", 0.4506, 0.7129, 0.7347], ["O", 0.0099, 0.3751, 0.5993], ["O", 0.2053, 0.6205, 0.437], ["Ga", 0.4456, 0.767, 0.2737], ["O", 0.863, 0.5346, 0.1776], ["Ga", 0.0767, 0.2541, 0.6491], ["O", 0.0405, 0.4239, 0.2936], ["O", 0.8339, 0.5754, 0.9135], ["O", 0.4629, 0.0234, 0.9091], ["Ba", 0.1594, 0.3254, 0.9666], ["Ga", 0.016, 0.5189, 0.1819], ["Ba", 0.8423, 0.975, 0.0609], ["O", 0.6263, 0.5785, 0.4101], ["O", 0.8105, 0.4232, 0.4011], ["O", 0.2007, 0.9344, 0.3449], ["Ga", 0.0033, 0.7466, 0.6813], ["O", 0.3672, 0.0979, 0.2986], ["O", 0.7335, 0.8865, 0.4558], ["Ga", 0.5807, 0.547, 0.2747]]}, "structure_after_r2scan": {"lattice_angstrom": [[12.532, -0.048, 0.246], [-0.048, 12.412, -0.172], [0.246, -0.172, 12.492]], "sites_fractional": [["Ga", 0.3382, 0.5596, 0.9173], ["O", 0.9509, 0.0323, 0.8372], ["O", 0.4908, 0.2708, 0.8776], ["Ga", 0.8125, 0.2779, 0.0541], ["Ba", 0.2463, 0.1037, 0.4682], ["Ga", 0.3583, 0.5402, 0.1838], ["O", 0.0647, 0.6595, 0.2625], ["Ba", 0.6345, 0.0993, 0.8689], ["Ba", 0.8646, 0.418, 0.7208], ["O", 0.0601, 0.8659, 0.0498], ["Ba", 0.9379, 0.2429, 0.3948], ["O", 0.2207, 0.6561, 0.9159], ["Ga", 0.8454, 0.5278, 0.0625], ["Ba", 0.3853, 0.1964, 0.7076], ["Ba", 0.9999, 0.5632, 0.4836], ["Ba", 0.9923, 0.7075, 0.9377], ["Ga", 0.9263, 0.1793, 0.8357], ["Ga", 0.7879, 0.4123, 0.2615], ["Ba", 0.6217, 0.2574, 0.471], ["O", 0.5994, 0.1472, 0.6543], ["O", 0.2905, 0.4426, 0.8453], ["O", 0.4161, 0.2182, 0.5034], ["O", 0.5586, 0.6815, 0.2275], ["Ga", 0.2374, 0.7499, 0.8026], ["O", 0.4249, 0.8847, 0.1918], ["O", 0.6973, 0.1835, 0.0522], ["Ba", 0.753, 0.7176, 0.3218], ["O", 0.7679, 0.9899, 0.696], ["O", 0.7555, 0.9286, 0.9341], ["O", 0.5139, 0.8517, 0.7425], ["O", 0.658, 0.443, 0.2063], ["O", 0.0323, 0.2632, 0.7725], ["O", 0.7996, 0.2142, 0.774], ["O", 0.2196, 0.5008, 0.2218], ["Ga", 0.3222, 0.3311, 0.5082], ["O", 0.2405, 0.0169, 0.1288], ["Ga", 0.8405, 0.9361, 0.8112], ["O", 0.3233, 0.6966, 0.6899], ["O", 0.9301, 0.2146, 0.9814], ["Ba", 0.2685, 0.8046, 0.0603], ["O", 0.4384, 0.4806, 0.2829], ["Ga", 0.3903, 0.1792, 0.9424], ["O", 0.4387, 0.8107, 0.4206], ["Ga", 0.3998, 0.9423, 0.7782], ["Ba", 0.044, 0.8784, 0.25], ["Ga", 0.2912, 0.1588, 0.1626], ["O", 0.8469, 0.293, 0.1968], ["Ga", 0.7226, 0.5067, 0.497], ["O", 0.4596, 0.6332, 0.8668], ["Ba", 0.1422, 0.0071, 0.9063], ["O", 0.8079, 0.6259, 0.5078], ["O", 0.3945, 0.5208, 0.046], ["Ba", 0.7172, 0.7666, 0.6331], ["O", 0.3232, 0.684, 0.2366], ["O", 0.6382, 0.0748, 0.3603], ["Ga", 0.7457, 0.1361, 0.6556], ["O", 0.8819, 0.7999, 0.7632], ["O", 0.8933, 0.0098, 0.3153], ["O", 0.7825, 0.4113, 0.9975], ["O", 0.8053, 0.1625, 0.5269], ["O", 0.7185, 0.9073, 0.1998], ["O", 0.0041, 0.5998, 0.7062], ["Ba", 0.5577, 0.0682, 0.1835], ["O", 0.3467, 0.9906, 0.652], ["O", 0.4159, 0.1952, 0.0862], ["O", 0.3832, 0.4383, 0.5866], ["Ga", 0.7478, 0.9775, 0.3341], ["O", 0.6894, 0.4281, 0.6143], ["Ba", 0.4274, 0.6081, 0.4909], ["Ba", 0.5396, 0.9722, 0.5242], ["Ba", 0.5215, 0.4485, 0.736], ["Ga", 0.3109, 0.9674, 0.2503], ["O", 0.192, 0.2656, 0.1683], ["O", 0.2203, 0.283, 0.6192], ["Ba", 0.9194, 0.9777, 0.5331], ["Ga", 0.1987, 0.6284, 0.3115], ["O", 0.9995, 0.5179, 0.0558], ["Ba", 0.1935, 0.4918, 0.6837], ["O", 0.2304, 0.318, 0.3981], ["Ba", 0.6504, 0.779, 0.0356], ["O", 0.0554, 0.1342, 0.5399], ["O", 0.0205, 0.7905, 0.5478], ["O", 0.5552, 0.6377, 0.6501], ["Ba", 0.5528, 0.3657, 0.0477], ["Ga", 0.1774, 0.3672, 0.2777], ["O", 0.3038, 0.8669, 0.8662], ["Ba", 0.2296, 0.822, 0.5385], ["O", 0.1132, 0.8083, 0.7632], ["O", 0.2506, 0.1829, 0.914], ["Ga", 0.4652, 0.7105, 0.7425], ["O", 0.0054, 0.3754, 0.5751], ["O", 0.2109, 0.6257, 0.4528], ["Ga", 0.4469, 0.7708, 0.2811], ["O", 0.8591, 0.5397, 0.2182], ["Ga", 0.0733, 0.2558, 0.6242], ["O", 0.0389, 0.4206, 0.2972], ["O", 0.8033, 0.6583, 0.0235], ["O", 0.4385, 0.0489, 0.8751], ["Ba", 0.1349, 0.3398, 0.9685], ["Ga", 0.0122, 0.5286, 0.2031], ["Ba", 0.8622, 0.0239, 0.0823], ["O", 0.6193, 0.5648, 0.4114], ["O", 0.7878, 0.4, 0.4058], ["O", 0.2152, 0.9147, 0.3485], ["Ga", 0.002, 0.7456, 0.6849], ["O", 0.358, 0.1046, 0.2842], ["O", 0.7337, 0.8808, 0.4485], ["Ga", 0.5714, 0.5388, 0.2771]]}, "run_times": ["r²SCAN and HSE06 on the channel's crystal in our DFT code (8 atoms): 8 s on 16 vCPUs (Intel Xeon).", "melt, quench and vibrations of the glass with PET-MAD, 6 runs (108 atoms): 1,733 to 1,853 s each on 4 vCPUs (AMD EPYC).", "r²SCAN relaxation of the glass in our DFT code, 6 runs (108 atoms): 305 to 753 s each on 16 vCPUs (AMD EPYC, Intel Xeon).", "levels of the glass in our DFT code, once with HSE06 and twice with dielectric-dependent PBE0, 6 runs (108 atoms): 420 to 962 s each on 16 vCPUs (AMD EPYC, Intel Xeon).", "melt and quench of the insulator on the channel with PET-MAD, 10 runs (279 atoms): 776 to 3,261 s each on 16 vCPUs (AMD EPYC, Intel Xeon).", "r²SCAN relaxation of the stack in our DFT code, 10 runs (375 atoms): 189 to 953 s each on 16 vCPUs (AMD EPYC, Intel Xeon)."]}